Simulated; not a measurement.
{"formula": "LiAc2IrO6", "space_group": "R-3", "property": "magnetic ordering temperature, exchange couplings and magnons", "method": {"name": "r²SCAN fit to collinear orders' energies, with a classical Monte Carlo", "program": "The DFT code and UppASD 6.0.2", "known_error": "On insulators in our tests, it came within a quarter of the measured ordering temperature for 8 of 17, and was mostly too high."}, "notes": ["The couplings are from the energies of collinear orders, with the relaxed crystal held. 21 runs were made, in cells of up to 40 atoms. The k-meshes have 80 to 150 points.", "The Curie–Weiss temperature is much rougher than an ordering temperature, and can have the wrong sign where couplings compete.", "A coupling's neighbours are the number of such pairs that an atom of its first site has, on average.", "With the same couplings, quantum spins S would have mean-field and Curie–Weiss temperatures (S + 1)/S times as large as these classical ones.", "The values leave out spin–orbit coupling.", "The remaining notes are on the crystal's structure and ground state.", "The magnetic orders were compared without spin–orbit coupling, which is strong on Ir, and can change which is lowest.", "r²SCAN can choose the wrong magnetic order, or give one to a crystal that really has none."], "caution": "The crystal's structure or ground state is in some doubt; see the notes after the results.", "structure": {"cell": {"a": 5.702, "c": 13.526}, "sites": [["Li", "3a", 0, 0, 0], ["Ac", "6c", 0, 0, 0.25], ["Ir", "3b", 0, 0, 0.5], ["O", "18f", 0.0085, 0.4544, 0.2477]], "relaxed_in": "r²SCAN", "starting_structure": "a calculated one from the Alexandria database"}, "values": {"curie_temperature_K": 83, "mean_field_temperature_K": 116, "curie_weiss_temperature_K": 116, "model_keeps_the_order": true, "magnon_bandwidth_meV": 49, "spin_wave_stiffness_meV_Å2": 110, "exchange_stiffness_pJ_per_m": 0.69, "mean_spins_with_what_they_induce_μB": {"Ir": 2.0}, "chief_couplings": [{"pair": "Ir–Ir", "distance_Å": 5.58, "neighbours": 2, "J_meV": 4.23}, {"pair": "Ir–Ir", "distance_Å": 5.58, "neighbours": 2, "J_meV": 3.9}, {"pair": "Ir–Ir", "distance_Å": 5.58, "neighbours": 2, "J_meV": 3.86}, {"pair": "Ir–Ir", "distance_Å": 5.7, "neighbours": 2, "J_meV": 2.29}, {"pair": "Ir–Ir", "distance_Å": 5.7, "neighbours": 2, "J_meV": 1.9}, {"pair": "Ir–Ir", "distance_Å": 5.7, "neighbours": 2, "J_meV": 1.88}, {"pair": "Ir–Ir", "distance_Å": 7.98, "neighbours": 2, "J_meV": -1.93}, {"pair": "Ir–Ir", "distance_Å": 7.98, "neighbours": 2, "J_meV": -1.08}]}, "ground_state": {"method": "r²SCAN", "program": "dft", "energy_above_hull_meV_per_atom": 0, "magnetic_order": "ferromagnetic"}, "notes_on_the_results": {"notes": ["They are fitted to E = −Σ J e·e over pairs of unit vectors, so a positive J favours parallel spins. There are 8 couplings, out to 8.0 Å, which take in those of longer bonds. The fit has no separate term for one bond within that reach, at 7.98 Å, so its coupling is either missing or taken in by others. The fit misses the energies by 0.67 meV per spin, where those energies span 25 meV per spin. So large a misfit could hide weak couplings that matter, so the results are rough. In this method it is a metal, whose couplings can reach much further than these cells show, so the fit is rougher than an insulator's.", "All of one atom's couplings add up to: Ir +30.1 meV.", "In the model this order is stable against every small turn, so no spiral, canting or other order lies lower.", "The magnons are from linear spin-wave theory without anisotropy. Their stiffness is the geometric mean of three principal values that run from 55 to 210 meV Å². The higher magnons would be broadened by the electrons' spin flips.", "The remaining notes are on the crystal's structure and ground state.", "The crystal's relaxation began in space group C2/m with 10 atoms in the primitive cell, and didn't keep that symmetry, though it ended within 0.03 Å of some that it had lacked.", "Without a U, the gap in r²SCAN of a compound with moments on an open d shell can be several times too narrow.", "By the formula's charges, its Ir has four 5d electrons, and in an octahedron spin–orbit coupling usually leaves such an ion with no moment (J = 0). So the real crystal may well have no moments on Ir, and no order of them. In our tests K₂OsBr₆ and Ba₂YIrO₆ kept their moments even with the coupling, though both are really non-magnetic (Warzanowski et al., doi:10.1103/PhysRevB.108.125120, 2023; and Hammerath et al., arXiv:1707.06027, 2017)."]}, "run_times": {"this_property": ["r²SCAN single point, 21 runs (spin-polarised): from 30 s (20 atoms, 150 k-points) to 5.7 min (40 atoms, 90 k-points) on 16 vCPUs, summing to 68 min.", "UppASD, classical Heisenberg Monte Carlo temperature scan with the model's ground state and spin waves (2 spins and 16 couplings per cell, supercells of some thousands of spins): 15 s on 16 vCPUs (Intel Xeon).", "Together these used 18 vCPU-hours."]}}